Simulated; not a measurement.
{"formula": "RbCrP2Se3S4", "space_group": "C2", "property": "magnetic ground state among collinear orders", "method": {"name": "r²SCAN+rVV10", "program": "dft", "known_error": "On insulators without a U in our tests, it told rightly whether a magnet has a net moment or is an antiferromagnet in 124 of 135, missed measured ordered moments by 0.4 μB on average, and gave an order to 9 of 22 that really have none. Its competing phases and elements may have used any of our builds. Put on one zero, their energies agreed within 0.13 meV per atom in nine of ten, but about one magnetic run in fifty ended in another state."}, "notes": ["The moments are spins alone, and a site's is that within a sphere whose radius is about 0.4 of its atom's shortest bond.", "Without a U, the gap in r²SCAN+rVV10 of a compound with moments on an open d shell can be several times too narrow."], "caution": "Some of these results are doubtful; see the notes after them.", "structure": {"cell": {"a": 8.873, "b": 9.691, "c": 6.604, "beta": 96.11}, "sites": [["Rb", "2a", 0, 0, 0], ["Cr", "2b", 0, 0.623, 0.5], ["P", "4c", 0.204, 0.28, 0.5799], ["Se", "2b", 0, 0.1373, 0.5], ["Se", "4c", 0.1575, 0.6497, 0.2031], ["S", "4c", 0.1448, 0.4553, 0.7152], ["S", "4c", 0.1738, 0.7945, 0.6609]], "relaxed_in": "r²SCAN+rVV10", "starting_structure": "a calculated one from the Open Quantum Materials Database"}, "values": {"magnetic_order": "antiferromagnetic", "kind_of_order_is_decided_in_this_method": true, "net_moment_μB_per_formula_unit": 0.0, "site_moments_μB": {"Cr": [2.75, -2.75]}, "list_of_orders": [{"order": "the ground state's order (spins opposed in all of the Cr–Cr pairs at 6.57 Å and all at 6.60 Å)", "energy_meV_per_magnetic_atom": -5.2}, {"order": "spins opposed in all of the Cr–Cr pairs at 6.57 Å and none at 6.60 Å", "energy_meV_per_magnetic_atom": -5.2}, {"order": "spins opposed in half of the Cr–Cr pairs at 6.57 Å and none at 6.60 Å", "energy_meV_per_magnetic_atom": -4.2}, {"order": "spins opposed in half of the Cr–Cr pairs at 6.57 Å and all at 6.60 Å", "energy_meV_per_magnetic_atom": -3.7}, {"order": "parallel spins", "energy_meV_per_magnetic_atom": 0}]}, "ground_state": {"method": "r²SCAN+rVV10", "program": "dft", "energy_above_hull_meV_per_atom": 2}, "notes_on_the_results": {"notes": ["By their coarse meshes of k-points, the list's energies can be several meV off.", "Spins are opposed in all of the Cr–Cr pairs at 6.57 Å and in all at 6.60 Å. With its spins parallel, the net moment is 3.00 μB per formula unit, which counts the spin outside the spheres too.", "This is the lowest state found from seven collinear starts. The list's distances and energies, per Cr, are from rougher runs with fewer k-points, on the structure relaxed from parallel spins. With the full k-points, and relaxed only where that promised a gain, this state lies 4.9 meV per Cr below parallel spins. Relaxing this order promised next to no gain, so its structure is the one to which the parallel start relaxed. The list leaves out further states, from +0.4 up."]}}